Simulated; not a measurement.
{"material": "amorphous As₈Se₈₇S₅", "nominal_atomic_percent": {"As": 8.0, "S": 5.0, "Se": 87.0}, "how_its_cells_were_made": "A learned potential (a NEP) cooled 6 melts of about 100 atoms (starting temperature 1200 K) at 0.7 K/ps, under 0.3 GPa, and another, PET-MAD, annealed them. VASP, in r²SCAN+rVV10 without spin, then relaxed each glass's atoms and volume at 0 K. The melts were cooled under a load, which was chosen to bring six trial glasses near their measured densities. So fast a quench leaves more disorder than a real glass has, and the composition may really crystallise or unmix.", "cell": "Number 6 of 6. One cell's values scatter about the glass's.", "atoms_in_the_cell": {"As": 8, "S": 5, "Se": 87}, "structure": {"method": "A learned potential's quench, last relaxed in r²SCAN+rVV10 by our DFT code.", "cubic_cell_side_angstrom": 14.453, "positions_angstrom": {"As": [[13.62, 7.98, 4.37], [9.21, 7.98, 6.76], [1.99, 5.65, 10.78], [4.53, 2.92, 11.24], [4.95, 14.05, 11.34], [9.1, 2.32, 3.75], [13.66, 3.44, 5.58], [0.68, 11.23, 1.16]], "S": [[8.4, 11.24, 12.76], [14.15, 4.8, 8.6], [9.93, 0.31, 4.41], [10.54, 4.56, 8.22], [11.71, 10.27, 2.23]], "Se": [[5.19, 12.6, 8.05], [3.94, 10.89, 4.97], [2.59, 14.41, 11.72], [2.54, 1.35, 0.71], [2.68, 2.18, 4.7], [1.11, 6.54, 4.12], [10.11, 10.6, 0.72], [3.31, 4.72, 2.3], [13.47, 3.48, 10.2], [1.22, 11.01, 13.26], [9.73, 12.23, 11.16], [7.31, 12.86, 13.75], [5.06, 12.47, 13.16], [6.88, 1.55, 3.11], [4.45, 2.94, 7.58], [11.93, 4.52, 2.52], [13.65, 5.32, 13.74], [5.93, 2.45, 9.33], [8.74, 1.17, 10.86], [10.9, 10.34, 10.4], [5.09, 5.08, 6.84], [0.27, 9.77, 5.59], [12.03, 12.23, 6.93], [2.83, 7.58, 5.4], [2.46, 10.01, 9.56], [1.77, 0.5, 9.59], [14.33, 0.46, 13.47], [6.39, 7.66, 9.3], [12.88, 1.3, 6.4], [0.38, 7.41, 11.21], [2.42, 8.13, 0.47], [9.82, 11.73, 6.27], [8.26, 3.38, 5.78], [0.98, 3.65, 7.18], [13.26, 6.13, 1.42], [2.37, 9.82, 2.13], [6.14, 8.19, 12.73], [6.61, 7.81, 4.66], [6.31, 14.44, 4.77], [0.62, 2.69, 3.73], [8.84, 10.2, 7.75], [11.09, 8.04, 13.17], [3.14, 9.6, 13.27], [3.14, 5.52, 12.91], [6.95, 9.4, 10.77], [8.21, 0.53, 7.4], [13.43, 11.68, 5.12], [5.37, 11.36, 3.02], [1.73, 13.41, 3.48], [13.44, 9.46, 1.09], [12.8, 6.76, 6.29], [6.54, 9.3, 0.29], [11.53, 8.54, 7.12], [3.34, 6.56, 7.44], [7.69, 5.86, 10.12], [10.12, 4.85, 6.06], [1.88, 11.61, 7.99], [11.12, 13.23, 13.99], [5.29, 5.05, 12.08], [8.81, 8.6, 4.46], [9.99, 0.67, 8.91], [4.21, 2.92, 0.9], [9.47, 3.27, 11.52], [5.32, 10.55, 6.75], [9.91, 6.29, 9.45], [7.36, 13.07, 8.66], [0.7, 8.42, 9.15], [7.69, 3.39, 0.61], [12.64, 13.86, 12.21], [12.09, 0.67, 4.26], [12.39, 9.76, 12.12], [7.18, 12.37, 4.05], [9.3, 1.58, 0.26], [11.76, 6.01, 12.34], [5.81, 1.45, 12.65], [0.99, 3.59, 11.56], [12.39, 13.63, 1.43], [6.59, 5.72, 3.57], [8.61, 8.64, 1.14], [9.89, 5.65, 2.66], [5.06, 6.16, 1.81], [10.83, 2.67, 13.37], [8.9, 5.35, 0.53], [0.42, 13.14, 9.03], [2.46, 14.42, 5.49], [13.11, 1.36, 0.82], [3.35, 13.86, 1.85]]}}, "density": {"method": "The volume that VASP's r²SCAN+rVV10 gave after the learned potential's quench.", "known_error": "It was about 4% under the measured density in 32 chalcogenide glasses and films.", "g_per_cm3": 4.2}, "thermal_conductivity": {"method": "Calculated by the harmonic theory of Allen and Feldman, in r²SCAN+rVV10 without spin, by our plane-wave PAW DFT code. That relaxed the cell's atoms again at its volume, to 0.003 eV/Å, and found its force constants by perturbation theory, at 300 eV and Γ. They were interpolated to 4×4×4 wavevectors, with the long-ranged forces of the Born charges. A mode's diffusivity sums its couplings to the others by the heat flux, and we gave that sum's delta function a Gaussian's standard deviation of 0.35 meV, which is four spacings of the lower half of the modes. The modes have Bose–Einstein statistics, and the structure is frozen at every temperature. Anharmonicity, the long free paths of sound waves, any electrons' heat and a film's interfaces are left out.", "known_error": "It usually reads low, and it failed its check on changes. For about 35 chalcogenide glasses and films at room temperature, it gave a median of about 0.75 of the measured value, and 0.6 to 1.15 for eight in ten. Most bulk selenides read about 0.7, as did Ge₂Sb₂Te₅, the best-measured film, while one laboratory's films and two Te-rich glasses mostly read high. It followed the changes among bulk Ge–Ga–Se glasses, but among like tellurides it did worse than assuming none. Other temperatures are unchecked, and many such glasses soften or crystallise below 600 K.", "at_300_k_w_per_m_k": 0.128, "along_x_y_and_z_at_300_k_w_per_m_k": [0.13, 0.142, 0.112], "by_temperature_w_per_m_k": {"100 K": 0.119, "150 K": 0.124, "200 K": 0.126, "250 K": 0.127, "300 K": 0.128, "400 K": 0.129, "500 K": 0.129, "600 K": 0.129}}, "dielectric_response": {"method": "Perturbation theory in r²SCAN+rVV10 by our DFT code, on one shifted k-point, with the ions' part from the harmonic modes at Γ. One soft mode can dominate that part in a cell.", "known_error": "These weren't checked against measurements, and defect levels in a quenched cell's gap can inflate them. In 99 chalcogenide cells the electronic constant was a median 6% above that of a method in VASP, and the static one 9%.", "electronic_dielectric_constant": 7.47, "static_dielectric_constant": 8.9, "mean_born_charges_e": {"As": 1.45, "S": -0.35, "Se": -0.11}}, "run_times": ["r²SCAN+rVV10 relaxation, perturbation theory with a field and Allen–Feldman sums in our DFT code (100 atoms): 1,093 s on 16 vCPUs (AMD EPYC)."]}